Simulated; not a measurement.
{"formula": "AgI", "space_group": "F-43m", "property": "the electronic and static permittivities, Born charges and optical vibrations at Γ", "method": {"name": "the dielectric response, starting from the crystal as relaxed in r²SCANh", "program": "our DFT code", "run_in": "r²SCANh", "by_quantity": ["birefringence: r²SCANh, of the electrons alone, at long wavelengths; in size", "refractive index: r²SCANh, of the electrons alone, at long wavelengths"], "in_general": "Perturbation theory gives the electronic permittivity and, except in most magnets, the Born charges. Where it can't take the ground state's functional, another stands in. Harmonic vibrations give the ions' part. Against measurements, r²SCAN's electronic permittivity was typically 5% off (HSE06's 2%), at worst 31% high or 66% low, and the top frequency 3%. Across 120 crystals, r²SCAN's static permittivity was typically 4% off below 20, and 21% above. Our DFT code gives the electrons' response and force constants. A repeat uses VASP. Our own scripts take slopes where runs give only forces or Berry phases, impose symmetry and sum rules, find the modes, and apply Gonze and Lee's formulas.", "caveats": ["Our DFT code calculated the response to a field and the vibrations at Γ by perturbation theory in r²SCANh, for the relaxed crystal. The field's k-mesh was a little too coarse. So the response is corrected by two thirds of the change that r²SCAN shows from that mesh to a converged one, since HSE06's electronic permittivity changed by about that share in our tests."]}, "values": {"electronic_permittivity": 4.37, "static_permittivity": 6.3, "refractive_index": 2.091, "birefringence": 0, "lowest_optical_vibration_at_Γ_in_cm⁻¹": 95, "highest_vibration_at_Γ_without_the_longitudinal_shift_in_cm⁻¹": 95, "highest_vibration_at_Γ_with_the_longitudinal_shift_in_cm⁻¹": 115}, "structure": {"cell": {"a": 6.589}, "sites": [["Ag", "4a", 0, 0, 0], ["I", "4c", 0.25, 0.25, 0.25]], "relaxed_in": "r²SCANh", "starting_structure": "a measured one from the Crystallography Open Database"}, "notes_on_the_results": {"notes": ["Our DFT code calculated the response to a field and the vibrations at Γ by perturbation theory in r²SCANh, for the relaxed crystal. The field's k-mesh was a little too coarse. So the response is corrected by two thirds of the change that r²SCAN shows from that mesh to a converged one, since HSE06's electronic permittivity changed by about that share in our tests. Uncorrected, its mean is 4.34.", "Electronic permittivity ε∞, with the ions held: 4.37. Well below the gap and above the vibrations, the mean gives a refractive index of 2.091.", "Born charges in e, as means over directions: Ag +1.23, I −1.23.", "Static permittivity, with the ions free and the cell held: 6.33. The ions' part comes from the vibration at 95 cm⁻¹, whose kinetic energy is 54% Ag and 46% I.", "Optical vibrations at Γ, without the longitudinal shift, in cm⁻¹: 95* (×3). Those marked * are infrared-active. With the field that a long polar wave brings, the highest frequency in any direction is 115 cm⁻¹."]}, "run_times": {"this_calculation": ["Our DFT code, r²SCANh DFPT Γ-point phonons with their ground state (2 atoms, 6×6×6 k-mesh): 48 s on 16 vCPUs (AMD EPYC).", "Our DFT code, r²SCANh single point (2 atoms, 4×4×4 k-mesh): 3 s on 16 vCPUs (AMD EPYC).", "Our DFT code, r²SCANh DFPT permittivity and Born charges with their ground state, 2 runs (2 atoms): 12 s (4×4×4 k-mesh) and 22 s (6×6×6 k-mesh) on 16 vCPUs (AMD EPYC).", "Our DFT code, r²SCAN DFPT permittivity and Born charges with their ground state, 2 runs (2 atoms, 6×6×6 k-mesh): 21 s and 24 s (6×6×6 k-mesh for the field's response in a reduced basis) on 4 vCPUs.", "Together these used 26 vCPU-minutes."]}}